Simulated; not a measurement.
{"formula": "CaPdGa6", "space_group": "P4/mmm", "property": "orbital make-up of the electronic states", "method": {"name": "r²SCAN, with Löwdin's projections of the states", "program": "our DFT code", "known_error": "In our tests on 61 crystals, our DFT code and VASP agreed within 0.05 eV on a centre and 1 point on a share nine times in ten, but another choice of orbitals often changes a share by 10 to 60% of itself, and typically moves a centre by 0.1 eV, or by 0.3 for an early metal's d and 0.7 for a metal's p."}, "notes": ["Our DFT code projects the states on free atoms' orbitals, made orthogonal by Löwdin's method, and our own script averages over energy, so counts and shares are approximate.", "A shell's centre is the mean energy of the middle 80% of its filled states, over all its element's atoms, and its marks are the means around their 10% and 90% points. Its count includes its share of the bonds, so a formally empty shell has one too.", "Energies are from the Fermi level, and states are counted down to −12 eV, or −17 for Ga 4s and Ga 4p. A shell may have gaps between its marks, so its centre is a mean and needn't be a level. Weight in a distant band can pull a mark far out, and the centre too.", "Densities of states are of both spins, and are converged to about 5%, except beside narrow peaks and in dips. Those at the Fermi level are averaged over about 0.1 eV, so beside a steep edge they take in its tail.", "The rest of the states lies in shells that aren't named, such as most elements' outer s, or in no orbital, as between the atoms. Most metals' empty p shells aren't projected on, so their neighbours' counts and shares take in part of that weight.", "The empty d shell of Ca is projected on for the shares, and not for the counts.", "The d shell of Ca is wide enough to take in part of the neighbours' states, so its weight at the Fermi level can be too high."], "values": {"filled_shells": {"Pd 4d": {"electrons_per_atom": 9.2, "centre_eV": -4.05, "lower_mark_eV": -5.7, "upper_mark_eV": -2.4}, "Ga 4s": {"electrons_per_atom": 1.1, "centre_eV": -6.83, "lower_mark_eV": -10.0, "upper_mark_eV": -2.2}, "Ga 4p": {"electrons_per_atom": 2.2, "centre_eV": -3.64, "lower_mark_eV": -8.4, "upper_mark_eV": -0.8}}, "states_at_the_fermi_level_per_eV_per_atom": 0.26, "mean_states_per_eV_per_atom_in_ranges_from_the_fermi_level": {"−1.5 to 0 eV": 0.32, "−0.3 to 0 eV": 0.25, "0 to 0.3 eV": 0.3, "0 to 1.5 eV": 0.27}, "shares_at_the_fermi_level_percent": {"Ga 4p": 65, "Ga 4s": 16, "Ca 3d": 10, "Pd 4d": 5, "the rest": 4}, "states_at_the_fermi_level_per_eV_per_atom_of_its_element": {"Ca 3d": 0.22, "Pd 4d": 0.11, "Ga 4s": 0.055, "Ga 4p": 0.23}}, "structure": {"cell": {"a": 4.31, "c": 8.085}, "sites": [["Ca", "1a", 0, 0, 0], ["Pd", "1b", 0, 0, 0.5], ["Ga", "2h", 0.5, 0.5, 0.1499], ["Ga", "4i", 0, 0.5, 0.3286]], "relaxed_in": "r²SCAN", "starting_structure": "a calculated one from the Open Quantum Materials Database"}, "ground_state": {"method": "r²SCAN", "program": "our DFT code", "energy_above_hull_meV_per_atom": 0, "magnetic_order": "none"}, "notes_on_the_results": {"notes": ["Within 1.5 eV of the Fermi level the density of states, per eV and atom and averaged over about 0.1 eV, is highest (0.40) at −1.25 eV. Within 1.5 eV of the Fermi level it is lowest (0.20) at +0.90 eV."]}, "run_times": {"this_property": ["Our DFT code, r²SCAN single point with density of states, 2 runs (8 atoms, 320 k-points, 1,800-point k-mesh for the density of states): 37 to 38 s each on 4 vCPUs (AMD EPYC).", "Of these, the runs added for the analysis of the shells (methods run: r²SCAN) used 2.5 vCPU-minutes.", "Of these, the runs added for the analysis of the Fermi level (methods run: r²SCAN) used 2.5 vCPU-minutes.", "A calculation may also rest on runs that weren't added for it."]}}